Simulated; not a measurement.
{"formula": "Ba2YTaO6", "space_group": "I4/m", "property": "point defect", "of": {"defect": "La on Ba's site"}, "method": {"name": "HSE06 supercell at one k-point, with the atoms held where r²SCAN left them after a search in PBEsol, and corrected for its size", "program": "VASP 6.6.1, with our DFT code for the band gap and the permittivities, and pydefect 0.10.1 for the correction"}, "notes": ["Charges from +1 to −1 were calculated, in a supercell of 60 atoms whose images lie 10.3 Å apart. There, at one mean-value k-point, away from Γ, VASP relaxed ten defect structures with PBEsol, and then, with r²SCAN, the best at each charge that the defect held. A relaxation stops, often at its first step in the second functional, once it is predicted to gain under 4 meV more in the first or 8 meV in the second, and that gain is counted. One that runs out of steps may have up to 50 meV left. The size correction (after Kumagai and Oba) uses a static permittivity of 34 to 36 by axis.", "Only the nearest neighbours are listed, so longer bonds may be left out.", "In such a compound of Ta, HSE06's gap may be too wide as well as too narrow, and the levels' depths err with it.", "The remaining notes are on the crystal's structure and ground state.", "In a wide-gap oxide of Ti, V, Nb, Ta, Mo or W, the gap in r²SCAN is typically 0 to 15% below the measured edge of absorption, by our tests."], "caution": "Some of these results are doubtful; see the notes after them.", "structure": {"cell": {"a": 5.965, "c": 8.48}, "sites": [["Ba", "4d", 0, 0.5, 0.25], ["Y", "2a", 0, 0, 0], ["Ta", "2b", 0, 0, 0.5], ["O", "4e", 0, 0, 0.2645], ["O", "8h", 0.2394, 0.29, 0]], "relaxed_in": "r²SCAN", "starting_structure": "a calculated one from the Materials Project"}, "values": {"host_band_gap_eV": 5.06, "stable_charges": null, "transition_levels": [{"charges": "+1/0", "above_valence_band_eV": null, "below_conduction_band_eV": null}]}, "ground_state": {"method": "r²SCAN", "program": "our DFT code", "energy_above_hull_meV_per_atom": 0, "magnetic_order": "none"}, "notes_on_the_results": {"notes": ["VASP then ran HSE06 on two of the defect's structures and on the perfect cell, with the atoms held. Those are the states that were stable in r²SCAN or might become so, with any other spin that lay lowest in PBEsol but that neither of the two could hold, and the hybrid hasn't tested any other charge. The valence-band top is the perfect cell's highest level, moved by r²SCAN's step from its k-point to the true top, and the gap of 5.1 eV is HSE06's by our DFT code. These values leave out spin–orbit coupling, which narrows the ground state's gap by 0.07 eV.", "The study in r²SCAN has these doubts. At a charge of 0 the electron settles on La, whose empty 4f levels r²SCAN puts too low, so that charge's energy and levels aren't settled. The hybrid ran only on its structures, so a level beside a charge of 0 isn't settled here either.", "As the Fermi level rises through the gap, the defect's charge seems to go from +1 to 0. (+1/0) isn't settled: at a charge of 0, the study in r²SCAN, with self-interaction taken out, traps its electron, and the hybrid binds it less than that study does, and by under 0.6 eV if at all, on a structure from that study. It isn't known whether the defect can turn negative.", "Counting from the valence-band top, the study from r²SCAN's energies, in the same gap, has (+1/0) at 4.32 eV. That study's energy at a charge of 0 isn't plain r²SCAN's, whose self-interaction tends to spread a carrier. The trapped electron's energy is taken from its orbital, as calculated in the same structure without that carrier. Not all of that study's levels are settled.", "At a charge of +1, it has 12 O at 2.58 to 3.19 Å, where Ba had 12 O at 2.85 to 3.15 Å.", "With self-interaction taken out, the study in r²SCAN traps an electron 0.74 eV from the conduction-band bottom, at a charge of 0. Methods can differ by half an eV or more on such a carrier, even on one structure.", "Where La has a partly filled d or f shell, its levels are less sure, since its structures and spins come from semilocal functionals, and a hybrid too can misplace such a shell. At a charge of −1 the extra electrons spread widely from each of the search's usual starting structures that settled in PBEsol, whose conduction band lies too low. So four distorted starting structures were relaxed again at a k-point where that band lies 0.10 eV higher. None gave a settled structure with those electrons localised in the gap. A DX centre isn't ruled out.", "These further numbers aren't settled. A state at a charge of 0 isn't counted, since a carrier is bound less than in r²SCAN with its self-interaction taken out. If it is counted, then by HSE06's own states, at +1 and 0, (+1/0) lies 0.56 eV inside the conduction band. The energy of so spread an electron depends on the cell. At its one k-point, the perfect crystal's lowest empty level lies 0.32 eV above the conduction-band bottom, and the electron gains up to 0.14 eV by exchange with itself.", "No starting structure put a second electron into the first one's distortion, so a state with two may lie lower than any here, which would deepen its level or add one."], "on_the_method": {"known_error": "Twenty donors' levels were 0.13 eV from measured ones on average, but the eight deeper than 0.1 eV were 0.3 off and the worst 1.2."}}, "run_times": {"this_property": ["Our DFT code, HSE06 single point with band energies (10 atoms, 4×4×4 k-mesh, bands at 2 k-points): 33 s on 16 vCPUs (Intel Xeon).", "Our DFT code, r²SCAN single point with band energies (10 atoms, 5×5×5 k-mesh, bands at 4 k-points): 14 s on 4 vCPUs (Intel Xeon).", "Our DFT code, r²SCAN DFPT Γ-point phonons, permittivity and Born charges with their ground state (10 atoms, 4×4×4 k-mesh, further k-points of its own for the field's response): 20 s on 16 vCPUs (AMD EPYC).", "pydefect, finite-size charge corrections, 16 runs: 2 to 4 s each on 4 vCPUs (AMD EPYC), summing to 44 s.", "Its runs, timed or not, include those on the perfect crystal, and the semilocal search for the defect's structures."]}}